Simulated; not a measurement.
{"formula": "Cd4Te3O11(TeO3)", "space_group": "P-1", "property": "effective masses", "method": {"name": "r²SCAN without spin–orbit coupling or phonons, as the bare bands' conductivity masses, averaged over each edge's carriers at 300 K", "program": "The DFT code and BoltzTraP2 26.3.1", "known_error": "We have no test on bands as narrow as its holes', whose masses depend strongly on the functional, and whose real carriers often hop as small polarons, while in our tests the electrons' masses of 12 semiconductors were 8% off HSE06's."}, "notes": ["A carrier's mass is the harmonic mean over directions.", "The distance to the next band is the least at one k-point, among the states within 0.1 eV of the edge.", "Coordinates of k are in the reciprocal axes of the conventional cell.", "The remaining notes are on the crystal's structure and ground state.", "The gap in r²SCAN is typically 20 to 30% too narrow, by our tests."], "values": {"electron_mass_mₑ": 0.74, "electron_masses_by_direction_mₑ": {"at 9° from a": 0.48, "at 15° from [01−1]": 0.6, "at 26° from [011]": 3.3}, "electron_density_of_states_mass_mₑ": 0.93, "effective_density_of_conduction_states_at_300_K_per_cm3": 2.2e+19, "conduction_bottom_at": "zone-boundary point k = (0, 0.5, 0)", "distance_to_the_next_conduction_band_eV": 0.73, "hole_mass_mₑ": 5.5, "hole_masses_by_direction_mₑ": {"at 3° from a": 3.0, "at 25° from the normal to the ac plane": 7.7, "at 21° from [1−1−1]": 13}, "hole_density_of_states_mass_mₑ": 5.7, "effective_density_of_valence_states_at_300_K_per_cm3": 3.5e+20, "valence_top_at": "zone-boundary point k = (0, 0, 0.5)", "distance_to_the_next_valence_band_eV": 0.0}, "structure": {"cell": {"a": 7.446, "b": 8.353, "c": 10.022, "alpha": 87.05, "beta": 78.87, "gamma": 77.19}, "sites": [["Cd", "1a", 0, 0, 0], ["Cd", "1d", 0.5, 0, 0], ["Cd", "2i", 0.1901, 0.347, 0.8917], ["Cd", "2i", 0.2567, 0.4908, 0.4921], ["Cd", "2i", 0.3082, 0.6252, 0.1131], ["Te", "2i", 0.042, 0.1673, 0.6462], ["Te", "2i", 0.1198, 0.2695, 0.2337], ["Te", "2i", 0.3762, 0.7237, 0.7732], ["Te", "2i", 0.44, 0.8986, 0.3488], ["O", "2i", 0.0036, 0.8213, 0.1621], ["O", "2i", 0.043, 0.3551, 0.4103], ["O", "2i", 0.0623, 0.4647, 0.1331], ["O", "2i", 0.1144, 0.8036, 0.7561], ["O", "2i", 0.1999, 0.6917, 0.342], ["O", "2i", 0.206, 0.1538, 0.067], ["O", "2i", 0.2114, 0.0512, 0.3253], ["O", "2i", 0.2308, 0.2896, 0.6443], ["O", "2i", 0.3181, 0.8456, 0.9353], ["O", "2i", 0.3588, 0.3319, 0.2229], ["O", "2i", 0.3673, 0.5322, 0.8882], ["O", "2i", 0.4113, 0.9368, 0.6678], ["O", "2i", 0.43, 0.6125, 0.6083], ["O", "2i", 0.4958, 0.1831, 0.827]], "relaxed_in": "r²SCAN", "starting_structure": "a measured one from the Crystallography Open Database"}, "ground_state": {"method": "r²SCAN", "program": "dft", "energy_above_hull_meV_per_atom": 0, "magnetic_order": "none"}, "run_times": {"this_property": ["r²SCAN single point with band energies, 5 runs (44 atoms, 18 k-points): from 23 s (bands at 51 k-points) to 2.4 min (bands at 320 k-points) on 16 vCPUs (AMD EPYC), summing to 9.1 min.", "BoltzTraP2, band interpolation and Boltzmann transport (44 atoms, 10 bands, 563 irreducible k-points): 6 s on 4 vCPUs (AMD EPYC).", "Together these used 2.4 vCPU-hours."]}}